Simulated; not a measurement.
{"formula": "CsK2Sb", "space_group": "Fm-3m", "property": "point defect", "of": {"defect": "interstitial H"}, "method": {"name": "HSE06 supercell at one k-point, with the atoms held where r²SCAN+rVV10 left them after a search in PBEsol, and corrected for its size", "program": "VASP 6.6.1, with our DFT code for the band gap and the permittivities, and pydefect 0.10.1 for the correction", "known_error": "Hydrogen's levels were 0.09 eV from measured ones on average in eight semiconductors."}, "notes": ["Charges from +1 to −1 were calculated, in a supercell of 48 atoms whose images lie 12.1 Å apart. There, at one mean-value k-point, away from Γ, VASP relaxed ten defect structures with PBEsol, and then, with r²SCAN+rVV10, the best at each charge that the defect held. A relaxation stops, often at its first step in the second functional, once it is predicted to gain under 4 meV more in the first or 8 meV in the second, and that gain is counted. One that runs out of steps may have up to 50 meV left. The size correction (after Kumagai and Oba) uses a static permittivity of 13.3.", "Only its likeliest places were calculated, so a lower one may have been missed. Only the nearest neighbours are listed, so longer bonds may be left out.", "The remaining notes are on the crystal's structure and ground state.", "The gap in r²SCAN+rVV10 is typically 20 to 30% too narrow, by our tests.", "With spin–orbit coupling a gap in r²SCAN+rVV10 is usually too narrow, so it needn't be nearer the real one than the gap without."], "caution": "Some of these results are doubtful; see the notes after them.", "values": {"host_band_gap_eV": 1.77, "stable_charges": [1, -1], "transition_levels": [{"charges": "+1/-1", "above_valence_band_eV": 1.29, "below_conduction_band_eV": 0.48}]}, "structure": {"cell": {"a": 8.547}, "sites": [["Cs", "4a", 0, 0, 0], ["K", "8c", 0.25, 0.25, 0.25], ["Sb", "4b", 0.5, 0.5, 0.5]], "relaxed_in": "r²SCAN+rVV10", "starting_structure": "a calculated one from the Materials Project"}, "ground_state": {"method": "r²SCAN+rVV10", "program": "our DFT code", "energy_above_hull_meV_per_atom": 0, "magnetic_order": "none"}, "notes_on_the_results": {"notes": ["VASP then ran HSE06 on three of the defect's structures and on the perfect cell, with the atoms held. Those are the states that were stable in r²SCAN or might become so, and the hybrid hasn't tested any other charge. The valence-band top is the perfect cell's highest level, moved by r²SCAN's step from its k-point to the true top, and the gap of 1.8 eV is HSE06's by our DFT code. These values leave out spin–orbit coupling, which narrows the ground state's gap by 0.15 eV.", "As the Fermi level rises through the gap, the defect's charge goes from +1 to −1. (+1/−1) lies 1.29 eV above the valence-band top and 0.48 eV below the conduction-band bottom. It takes more than one electron at once (negative U), and there the charge 0 lies 0.13 eV higher.", "Counting from the valence-band top, the study from r²SCAN+rVV10's energies, in the same gap, has (+1/−1) at 1.24 eV.", "At a charge of +1, it has 1 Sb at 1.77 Å. At a charge of −1, it has 2 K at 2.37 Å and 2 Cs at 2.63 to 2.69 Å, and one Cs atom has moved 0.7 Å towards it.", "Not every starting structure settled in the search for a distortion that traps an electron at a charge of +1, so a lower state at a charge of 0 may have been missed."]}, "run_times": {"this_property": ["Our DFT code, r²SCAN single point, 2 runs (4 atoms): 3 s (4×4×4 k-mesh) and 3 s (6×6×6 k-mesh) on 4 vCPUs (AMD EPYC).", "Our DFT code, r²SCAN single point with band energies, 2 runs (4 atoms, 4×4×4 k-mesh): 3 s (bands at 11 k-points) and 4 s (bands at 32 k-points) on 4 vCPUs (AMD EPYC).", "Our DFT code, HSE06 single point with band energies (4 atoms, 4×4×4 k-mesh, bands at 1 k-point): 14 s on 16 vCPUs (AMD EPYC).", "Our DFT code, r²SCAN single point with band energies (4 atoms, 5×5×5 k-mesh, bands at 4 k-points): 5 s on 4 vCPUs (AMD EPYC).", "Our DFT code, r²SCAN DFPT Γ-point phonons, permittivity and Born charges with their ground state (4 atoms, 5×5×5 k-mesh, further k-points of its own for the field's response): 35 s on 4 vCPUs (AMD EPYC).", "pydefect, finite-size charge corrections, 16 runs: 2 to 3 s each on 4 vCPUs, summing to 36 s.", "Its runs, timed or not, include those on the perfect crystal, and the semilocal search for the defect's structures."]}}